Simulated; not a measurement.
{"formula": "Ba3ScP3", "space_group": "Pnma", "property": "refractive index and optical absorption", "method": {"name": "r²SCAN+rVV10 by independent particles, moved to HSE06's gap, without excitons, local fields, phonons or spin–orbit coupling", "program": "dft", "known_error": "In our tests on 54 crystals with direct gaps over 1.2 eV, it missed the refractive index measured below the gap by 3% on average, while Abbe numbers were about a quarter too high, and absorption near the edge was often only half the measured."}, "notes": ["The onsets share the error of HSE06's gap. In our tests on 150 semiconductors to which it gave 1 to 4 eV, HSE06 missed the measured gap by 0.3 eV on average, and was up to about 1 eV too narrow in ionic ones.", "The remaining notes are on the crystal's structure and ground state.", "The gap in r²SCAN+rVV10 is typically 20 to 30% too narrow, by our tests."], "caution": "Some of these results are doubtful; see the notes after them.", "structure": {"cell": {"a": 13.378, "b": 4.563, "c": 14.468}, "sites": [["Ba", "4c", 0.0808, 0.25, 0.1007], ["Ba", "4c", 0.2698, 0.25, 0.2966], ["Ba", "4c", 0.3561, 0.25, 0.9981], ["Sc", "4c", 0.051, 0.25, 0.705], ["P", "4c", 0.0317, 0.25, 0.3462], ["P", "4c", 0.0903, 0.25, 0.8781], ["P", "4c", 0.2266, 0.25, 0.6315]], "relaxed_in": "r²SCAN+rVV10", "starting_structure": "a guess, made by putting other elements into another crystal's structure, and relaxing or resizing it with learned potentials"}, "values": {"refractive_index_at_long_wavelengths": 2.77, "electronic_permittivity": 7.69, "refractive_index_at_589_nm": 3.58, "refractive_index_at_589_nm_by_polarisation": {"along a": 3.69, "along b": 3.57, "along c": 3.49}, "birefringence_at_long_wavelengths": 0.047, "birefringence_at_589_nm": 0.201, "abbe_number": null, "onset_of_direct_absorption_at_1_per_μm_eV": 1.77, "onset_above_band_gap_eV": 0.09, "onset_of_direct_absorption_at_10_per_μm_eV": 2.12, "direct_absorption_at_589_nm_per_μm": 9.1, "efficiency_of_an_ideal_solar_cell_0.5_μm_thick_by_direct_absorption_percent": 25.9}, "ground_state": {"method": "r²SCAN+rVV10", "program": "dft", "energy_above_hull_meV_per_atom": 0, "magnetic_order": "none"}, "notes_on_the_results": {"notes": ["Every transition is moved up by 0.35 eV, which makes the least direct gap 1.73 eV, as in HSE06. The band gap in HSE06 is 1.68 eV, and without phonons nothing is absorbed between the two.", "The transition across r²SCAN+rVV10's least direct gap, at Γ, is weak: its Kane energy 2|p|²/m is 0.42 eV, as a mean over polarisations (0.00 along a, 0.00 along b and 1.2 along c). The first transition at that point whose mean Kane energy is 1 eV or more lies 0.87 eV higher.", "Some polarisation reaches 1 per μm at 1.73 eV, and at 1.84 eV all of them do, a spread of 0.11 eV. By axis, it is first reached at 1.84 eV along a, 1.78 eV along b and 1.73 eV along c.", "Up to 9 eV, the mean ε₂, smoothed by 0.1 eV, has peaks of 8.0 at 3.4 eV and 8.8 at 4.4 eV.", "Light of 589 nm lies above the direct gap, so the index there is the real part of a complex one, which we haven't tested and which can change fast with the wavelength. The mean index rises by 0.0142 from 656 to 486 nm, for an Abbe number of 181.8, which doesn't count, since the crystal absorbs at or near those wavelengths.", "Sunlight (AM1.5G) offers 23.2 mA/cm² above the band gap of 1.68 eV, of which a film 500 nm thick on a mirror, with no reflection at its front, absorbs 20.5 by direct transitions. With only the radiative loss of a perfect absorber with that gap, a film's efficiency would be 25.9%."]}, "run_times": {"this_property": ["HSE06 single point with band energies (28 atoms, 6 k-points, bands at 8 k-points): 23 s on 32 vCPUs (AMD EPYC).", "r²SCAN+rVV10 single point with independent-particle optics (28 atoms, 20 k-points, 10-point k-mesh for the optics, 345 bands, k·p interpolation between the k-points): 3.6 min on 4 vCPUs (AMD EPYC).", "r²SCAN+rVV10 single point with independent-particle optics (28 atoms, 20 k-points, 1 k-point for the optics, 125 empty bands): 39 s on 16 vCPUs (AMD EPYC).", "Together these used 37 vCPU-minutes."]}}